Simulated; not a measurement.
{"formula": "SrCu3Fe4O12", "space_group": "Im-3", "property": "surface energy and work function", "of": {"face": "(2 1 1)", "terminations": ["O, with SrFe (out of SrCuFe2) at 0.17 Å, O at 0.33 Å, O at 0.54 Å and O at 1.14 Å beneath it as cut", "O, with CuFe (out of SrCuFe2) at 0.60 Å and O at 0.98 Å beneath it as cut"]}, "method": {"name": "r²SCAN on a slab", "program": "dft", "known_error": "In our r²SCAN tests on four faces of Fe and Ni, work functions were 0.25 to 1.0 eV too low, and Fe's mean surface energy matched measurement; other magnets' are untested."}, "notes": ["The slab was started in the crystal's magnetic order, and no other was tried at the face.", "The surface stress is rough: in our test on one face of a metal, it went from 0.8 to 1.9 N/m with the mesh and the thickness.", "The moments are sizes, for each element's outermost atoms, however deep those lie. Each is within a sphere whose radius is about 0.4 of its atom's shortest bond, so a change in that bond at the face changes the value by that alone.", "The cut isn't flat, but goes round some atoms.", "The cut breaks 12.3 Fe–O (1.93 Å), 9.2 Sr–O (2.60 Å) and 3.1 Cu–O (1.93 Å) bonds per nm², besides 9.2 Cu–O (2.71 Å) contacts, for the two new faces together.", "The slab's two sides differ, so its energy and stress are their means, and any pair of numbers is in the order of the terminations.", "The slab's atoms weren't shaken in DFT, so any distortion that orders the orbitals at the face may have been missed. In our tests with a U on six faces whose ions have a choice of orbitals, shaking lowered two surface energies, by 12 and 23%.", "The slab is bare and stoichiometric. A learned potential (PET-OMat) chose its cut and starting positions, from which r²SCAN relaxed it, with its middle held. A reconstruction may have been missed, and no other thickness was tried.", "The remaining notes are on the crystal's structure and ground state.", "r²SCAN binds monovalent Cu in oxides too weakly against divalent Cu and the metal, by about 0.1 eV for each Cu atom in our test against measurement. So it makes Cu₂O unstable against CuO and Cu, though the real one is stable.", "Without a U, r²SCAN can turn an insulating oxide or halide with moments into a metal.", "r²SCAN can give a metal moments that are too large, or that the real one lacks, and can choose the wrong order."], "caution": "Some of these results are doubtful; see the notes after them.", "structure": {"cell": {"a": 7.28}, "sites": [["Sr", "2a", 0, 0, 0], ["Cu", "6b", 0, 0.5, 0.5], ["Fe", "8c", 0.25, 0.25, 0.25], ["O", "24g", 0, 0.1817, 0.3078]], "relaxed_in": "r²SCAN", "starting_structure": "a calculated one from the Materials Project", "slab": {"atoms": 80, "thickness_A": 11.9, "surface_cell": {"a": 6.3, "b": 10.3, "gamma": 90.0}}}, "values": {"mean_surface_energy_J_per_m2": 1.14, "work_function_eV": [4.59, 5.9], "mean_tensile_surface_stress_averaged_over_directions_N_per_m": 0.4, "outer_atoms_move_out_from_slab_middle_A": [{"O": 0.03}, {"O": 0.11}], "moment_within_spheres_of_topmost_atoms_μB": [{"Fe": 2.72, "Cu": 0.47}, {"Fe": 2.9, "Cu": 0.54}], "their_moment_within_spheres_in_the_crystal_μB": [{"Fe": 3.16, "Cu": 0.5}, {"Fe": 3.16, "Cu": 0.5}]}, "ground_state": {"method": "r²SCAN", "program": "dft", "energy_above_hull_meV_per_atom": 11, "magnetic_order": "ferrimagnetic"}, "notes_on_the_results": {"notes": ["In r²SCAN+U (U = 2.5 eV on Fe) the crystal is a metal. Here it's relaxed and cut without the U, which our slabs keep only for closed shells, or for magnets with a clear gap. The slab's d or f electrons may still have settled in other orbitals than the crystal's, which isn't checked directly.", "Another cut of this face gives 1.22 J/m², as the mean of its two sides."]}, "run_times": {"this_property": ["The learned potential PET-OMat, first guess at the structure, which DFT may not use (20 atoms): 11 s on 4 vCPUs (AMD EPYC).", "The learned potential PET-OMat, screening and relaxations of candidate slabs, 4 runs: from 86 s (at most 96 atoms, 1 face) to 5.2 min (at most 137 atoms, 5 faces) on 16 vCPUs, summing to 13 min.", "r²SCAN relaxation in a fixed cell, 3 runs (spin-polarised, cell with vacuum): from 96 s (40 atoms, 36 k-points, 6 steps) to 25 min (80 atoms, 24 k-points, 9 steps) on 16 vCPUs, summing to 29 min.", "r²SCAN relaxation in a fixed cell (80 atoms, 24 k-points, spin-polarised, cell with vacuum, 7 steps): 18 s on one H100 GPU.", "r²SCAN single point, 5 runs (spin-polarised): from 2.1 min (20 atoms, 1,152 k-points) to 6.6 min (80 atoms, 54 k-points, cell with vacuum) on 16 vCPUs (AMD EPYC), summing to 17 min.", "r²SCAN single point, 2 runs (spin-polarised): 8 s (20 atoms, 1,053 k-points) and 19 s (80 atoms, 54 k-points, cell with vacuum) on one H100 GPU.", "Together these used 16 vCPU-hours and 44 s of an H100.", "These runs were for 4 cuts of its faces together."]}}